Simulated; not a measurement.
{"formula": "Ag2PdF8", "space_group": "C2/m", "property": "phonon spectrum", "method": {"name": "harmonic phonons by finite displacements in r²SCAN", "program": "Our DFT code for the forces and phonopy 4.13 for the interpolation, with our own scripts for the force constants and sums", "known_error": "In our tests of r²SCAN, 11 of 136 crystals with a measured structure had an imaginary mode, and in 7 crystals whose lowest mode was at 20i to 73i cm⁻¹, VASP's lay within 9 cm⁻¹ of it."}, "notes": ["The force constants are from frozen waves at 8 distinct wavevectors, on a superlattice that is at least 9 Å across.", "Its magnetic state has less symmetry than its space group, as has any distortion that comes with it, which can split modes, and where it makes two kinds of one named point, the softer is listed.", "The LO–TO splitting is from Born charges and ε∞ found by perturbation theory in our DFT code with PBEsol+U, on the crystal as relaxed in PBEsol+U, with a U of 5 eV on Ag, so the longitudinal modes and the highest frequency are less sure than the rest.", "The optical frequencies at Γ are without the shift of the longitudinal modes.", "The zone's boundary is listed only where a wave doubles the cell.", "The dispersion's lines are in the reciprocal axes of the conventional cell, and run from Γ up to the wave that doubles the primitive cell. A point with * is interpolated, which is least sure for the lowest branches, and can make a real mode imaginary. At ζ = 0 the longitudinal modes have their shift for that direction. On a superlattice under 10 Å across, a low mode with * can be off by half or more, as one was in our test of HfVGe. The moments make some equivalent directions unlike. Each line is only one of those, and its indices don't say which.", "A negative frequency is an imaginary one.", "Wavevectors q are in the reciprocal axes of the conventional cell.", "The remaining notes are on the crystal's structure and ground state.", "r²SCAN can choose the wrong magnetic order, or give one to a crystal that really has none."], "caution": "Some of these results are doubtful; see the notes after them.", "structure": {"cell": {"a": 9.01, "b": 7.105, "c": 4.659, "beta": 96.83}, "sites": [["Ag", "4i", 0.3582, 0, 0.7309], ["Pd", "2a", 0, 0, 0], ["F", "4i", 0.1259, 0, 0.6941], ["F", "4i", 0.4159, 0, 0.2476], ["F", "8j", 0.1302, 0.1877, 0.1932]], "relaxed_in": "r²SCAN", "starting_structure": "a calculated one from the Alexandria database"}, "values": {"has_imaginary_modes": true, "most_imaginary_frequency_cm-1": -71, "most_imaginary_at": "q = (1/2, 1/2, 1/2)", "highest_frequency_cm-1": 596, "optical_frequencies_at_gamma_cm-1": [49, 61, 93, 102, 115, 133, 147, 150, 170, 185, 186, 213, 219, 235, 243, 252, 274, 275, 295, 300, 346, 369, 422, 428, 502, 521, 540, 546, 556, 566], "highest_longitudinal_frequency_at_gamma_cm-1": 596, "frequencies_at_zone_boundary_cm-1": {"q = (1/2, 1/2, 1/2)": [-71, 37, 68, 81, 84, 87, 112, 122, 130, 144, 153, 155, 161, 166, 173, 213, 220, 237, 241, 260, 263, 271, 320, 324, 380, 430, 441, 501, 518, 540, 546, 561, 574], "q = (0, 0, 1/2)": [-28, -14, 35, 72, 73, 92, 108, 113, 129, 161, 163, 170, 178, 189, 204, 204, 204, 223, 246, 257, 265, 277, 303, 317, 390, 430, 437, 500, 518, 536, 545, 559, 580], "q = (1, 0, 1/2)": [25, 47, 68, 84, 89, 90, 113, 124, 137, 142, 146, 155, 160, 169, 202, 204, 209, 222, 252, 261, 261, 271, 313, 319, 381, 431, 442, 502, 520, 538, 545, 560, 572], "q = (1, 0, 0)": [27, 42, 45, 58, 70, 102, 115, 121, 128, 138, 154, 156, 172, 190, 204, 221, 239, 244, 254, 273, 279, 295, 307, 348, 358, 426, 431, 502, 518, 548, 550, 567, 574], "q = (1/2, 1/2, 0)": [30, 35, 78, 81, 92, 104, 106, 109, 117, 146, 147, 155, 169, 174, 204, 216, 232, 241, 264, 265, 277, 296, 320, 347, 365, 425, 432, 504, 518, 546, 549, 557, 594]}, "dispersion_cm-1": {"(ζ, 0, 0)": {"ζ = 0": [0, 0, 0, 50, 61, 93, 102, 115, 133, 150, 154, 170, 185, 186, 213, 219, 235, 243, 252, 274, 275, 295, 300, 346, 371, 428, 431, 502, 521, 544, 546, 556, 594], "ζ = 1/2*": [25, 26, 49, 68, 81, 87, 109, 111, 132, 147, 149, 152, 174, 192, 211, 219, 243, 244, 252, 273, 278, 291, 306, 347, 366, 423, 434, 501, 519, 541, 550, 561, 587], "ζ = 1": [27, 42, 45, 58, 70, 102, 115, 121, 128, 138, 154, 156, 172, 190, 204, 221, 239, 244, 254, 273, 279, 295, 307, 348, 358, 426, 431, 502, 518, 548, 550, 567, 574]}, "(0, ζ, 0)": {"ζ = 0": [0, 0, 0, 49, 61, 93, 102, 115, 134, 147, 150, 170, 186, 204, 213, 219, 235, 250, 252, 274, 275, 295, 300, 346, 369, 422, 428, 502, 521, 540, 546, 566, 589], "ζ = 1/4*": [-5, 20, 44, 53, 76, 96, 106, 114, 130, 144, 152, 167, 180, 201, 206, 214, 235, 238, 259, 271, 276, 298, 307, 347, 369, 424, 428, 506, 511, 546, 551, 570, 583], "ζ = 1/2*": [19, 26, 40, 88, 95, 101, 111, 113, 122, 138, 154, 162, 170, 188, 192, 218, 233, 235, 265, 266, 277, 301, 315, 347, 366, 428, 428, 498, 520, 546, 556, 573, 576], "ζ = 1": [27, 42, 45, 58, 70, 102, 115, 121, 128, 138, 154, 156, 172, 190, 204, 221, 239, 244, 254, 273, 279, 295, 307, 348, 358, 426, 431, 502, 518, 548, 550, 567, 574]}, "(0, 0, ζ)": {"ζ = 0": [0, 0, 0, 57, 61, 93, 102, 115, 133, 147, 150, 170, 185, 186, 213, 219, 243, 252, 274, 275, 276, 295, 301, 346, 370, 425, 428, 502, 521, 546, 550, 556, 575], "ζ = 1/4*": [-4, 17, 48, 57, 74, 84, 91, 122, 123, 154, 156, 172, 181, 196, 209, 222, 229, 245, 245, 265, 274, 275, 302, 330, 383, 428, 433, 501, 519, 541, 549, 558, 577], "ζ = 1/2": [-28, -14, 35, 72, 73, 92, 108, 113, 129, 161, 163, 170, 178, 189, 204, 204, 204, 223, 246, 257, 265, 277, 303, 317, 390, 430, 437, 500, 518, 536, 545, 559, 580]}}, "density_of_states": {"bin_width_cm-1": 40, "percent_of_modes": [4, 8, 11, 11, 9, 8, 13, 4, 3, 3, 5, 1, 5, 8, 4], "percent_imaginary": 0.9}, "mean_frequency_cm-1": null, "zero_point_energy_meV_per_atom": null, "vibrational_entropy_J_per_K_mol_atoms": null, "isochoric_heat_capacity_J_per_K_mol_atoms": null}, "ground_state": {"method": "r²SCAN", "program": "our DFT code", "energy_above_hull_meV_per_atom": 37, "magnetic_order": "antiferromagnetic"}, "notes_on_the_results": {"notes": ["There are imaginary modes at 3 of the 8 wavevectors that were calculated. The lowest calculated mode is 71i cm⁻¹ at q = (1/2, 1/2, 1/2). It has 69% of its kinetic energy on F and 31% on Pd. F moves furthest. So the crystal would distort at 0 K, unless zero-point motion prevents it. Heat can make such a structure stable, which harmonic phonons can't show.", "The sums over the modes don't count as values, since they need every mode to be real. With every imaginary mode, which is 0.9% of all, taken as a real one of the same size, the sums over the zone give a mean frequency of 261 cm⁻¹, a zero-point energy of 48.5 meV per atom, and at 298 K an entropy of 27.8 and a heat capacity of 21.2 J/(K·mol of atoms). The lowest gap in the spectrum runs from 348 to 358 cm⁻¹.", "The forces are those of its calculated antiferromagnetic order at 0 K.", "The remaining notes are on the crystal's structure and ground state.", "Without a U, the gap in r²SCAN of a compound with moments on an open d shell can be several times too narrow."]}, "run_times": {"this_property": ["Our DFT code, r²SCAN single point, 163 runs (spin-polarised): from 36 s (22 atoms, 216 k-points) to 3.6 min (44 atoms, 108 k-points) on 16 vCPUs, summing to 4.7 h.", "Our DFT code, PBEsol+U single point, 4 runs (22 atoms, spin-polarised): from 9 s to 17 s (both of those: 18 k-points, light settings) on 4 vCPUs (AMD EPYC), summing to 53 s.", "Our DFT code, PBEsol+U single point, 2 runs (22 atoms, 144 k-points, spin-polarised): 23 to 39 s each on 16 vCPUs (Intel Xeon).", "Our DFT code, PBEsol+U search for the lowest filling of the orbitals, 2 runs (22 atoms, spin-polarised, light settings): 10 s (8 k-points) and 12 s (9 k-points) on 4 vCPUs (AMD EPYC).", "Our DFT code, PBEsol+U relaxation (22 atoms, 64 k-points, spin-polarised, 8 steps): 27 s on 16 vCPUs (Intel Xeon).", "Our DFT code, PBEsol+U single point with band energies, 2 runs (22 atoms, 144 k-points, spin-polarised): 45 s (bands at 14 k-points) and 68 s (bands at 196 k-points) on 16 vCPUs (Intel Xeon).", "Our DFT code, PBEsol+U DFPT permittivity and Born charges with their ground state (22 atoms, 96 k-points, further k-points of its own for the field's response, spin-polarised): 2.9 min on 16 vCPUs (Intel Xeon).", "phonopy, phonon spectrum and thermal properties from given force constants (11 atoms): 5 s on 4 vCPUs (AMD EPYC).", "phonopy, phonon density of states from given force constants (11 atoms): 3 s on 4 vCPUs (AMD EPYC).", "phonopy, phonon dispersion from given force constants (11 atoms): 1 s on 4 vCPUs (AMD EPYC).", "Together these used 77 vCPU-hours."]}}